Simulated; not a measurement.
{"formula": "MgTi5Ga3", "space_group": "P6_3/mcm", "property": "electric field gradients and quadrupole couplings", "method": {"name": "r²SCAN", "program": "dft", "known_error": "In our tests on 74 crystals, none a known magnet or with a U, 83 quadrupole couplings lay typically 10% from the measured ones, but small ones can be far off, and in four salts with nearly degenerate d orbitals Fe's Mössbauer splittings were mostly 1.6 to 3 times too large."}, "notes": ["The gradients are for atoms at rest. Vzz is the tensor's principal value of largest size. A coupling is the size of eQVzz/h, for the isotope's tabulated quadrupole moment Q (Stone, IAEA, INDC(NDS)-0833, 2021). A site's number counts its element's sites in the structure's order.", "The gradients are those of the magnetic state, whose order, uneven filling of the orbitals or slight distortion can give a site a gradient or an asymmetry that the structure's symmetry forbids. Where it makes a site's atoms differ, the largest is given. An NQR line leaves out the hyperfine field of that order, which would split it."], "caution": "Some of these results are doubtful; see the notes after them.", "values": {"sites": {"Mg": {"Vzz_1e21_V_per_m2": -0.41, "asymmetry": 0.0, "isotope": "25Mg", "quadrupole_coupling_size_MHz": 1.99, "highest_NQR_line_MHz": 0.597}, "Ti1": {"Vzz_1e21_V_per_m2": 0.38, "asymmetry": 0.0, "isotope": "49Ti", "quadrupole_coupling_size_MHz": 2.29, "highest_NQR_line_MHz": 0.49}, "Ti2": {"Vzz_1e21_V_per_m2": -4.02, "asymmetry": 0.24, "isotope": "49Ti", "quadrupole_coupling_size_MHz": 24.0, "highest_NQR_line_MHz": 5.11}, "Ga": {"Vzz_1e21_V_per_m2": -3.16, "asymmetry": 0.12, "Vzz_axis": "at right angles to c", "isotope": "69Ga", "quadrupole_coupling_size_MHz": 13.1, "highest_NQR_line_MHz": 6.55}}}, "structure": {"cell": {"a": 7.843, "c": 5.477}, "sites": [["Mg", "2b", 0, 0, 0], ["Ti", "4d", "1/3", "2/3", 0], ["Ti", "6g", 0.3285, 0, 0.25], ["Ga", "6g", 0.6561, 0, 0.25]], "relaxed_in": "r²SCAN", "starting_structure": "a calculated one from the Alexandria database"}, "ground_state": {"method": "r²SCAN", "program": "dft", "energy_above_hull_meV_per_atom": 46, "magnetic_order": "antiferromagnetic", "kind_of_order_is_decided_in_this_method": false}, "notes_on_the_results": {"notes": ["Among the atoms of Ga, Vzz lies along 3 different directions.", "By Löwdin's projections, Ga's p orbital along the axis of Vzz holds 1.00 electrons, and the two across it 0.97 each on average. These counts move charge from anions to cations, so they compare only between sites with like neighbours, and to about 0.03 electron. In our tests an imbalance of under 0.2 electron followed the gradient poorly.", "At Mg, Ti1 and Ti2, a coarser mesh of k-points may change the gradient by up to a quarter, or by 0.04 × 10²¹ V/m² where it is small.", "The remaining notes are on the crystal's structure and ground state.", "The magnetic order is undecided, since the lowest states are too close to rank with confidence. DFT often gives a metal weak moments that the real one lacks, so this one's may not be real."]}, "run_times": {"this_property": ["r²SCAN single point with electric field gradients, 2 runs (18 atoms, spin-polarised): 79 s (441 k-points) and 2.2 min (768 k-points) on 16 vCPUs (AMD EPYC).", "r²SCAN single point (18 atoms, 441 k-points, spin-polarised): 96 s on 16 vCPUs (AMD EPYC).", "Together these used 82 vCPU-minutes."]}}